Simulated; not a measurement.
{"formula": "In4Se3", "space_group": "Pnnm", "property": "relaxed structure and ground state", "method": {"name": "SCAN", "program": "VASP 6.6.1", "in_general": "The crystal is relaxed with density functional theory in VASP, a plane-wave PAW code, using SCAN, a meta-GGA functional, with spin. DFT starts from a learned potential's guess (PET-MAD or PET-OMat) where that lies near the starting structure, and from the starting structure too where the guess goes far. A few collinear magnetic orders are tried wherever a moment survives, and the relaxation keeps the starting symmetry unless such an order lowers it. All this is at 0 K, for perfectly ordered crystals, without zero-point energy, spin–orbit coupling, a Hubbard U or long-range dispersion forces. VASP gives the energies, forces and stresses, and our own optimiser moves the atoms and the cell, with the stress corrected for the finite cutoff."}, "structure": {"cell": {"a": 12.434, "b": 15.645, "c": 4.096}, "sites": [["In", "4g", 0.0289, 0.1902, 0], ["In", "4g", 0.11, 0.4268, 0], ["In", "4g", 0.1439, 0.0394, 0], ["In", "4g", 0.1589, 0.7123, 0], ["Se", "4g", 0.3453, 0.4328, 0], ["Se", "4g", 0.3485, 0.1007, 0], ["Se", "4g", 0.3584, 0.7732, 0]], "relaxed_in": "SCAN", "starting_structure": "a calculated one from the Materials Project", "before_relaxation": {"space_group": "Pnnm", "cell": {"a": 12.485, "b": 15.579, "c": 4.115}, "sites": [["In", "4g", 0.0263, 0.188, 0], ["In", "4g", 0.1069, 0.4247, 0], ["In", "4g", 0.1439, 0.0361, 0], ["In", "4g", 0.1603, 0.7108, 0], ["Se", "4g", 0.343, 0.4293, 0], ["Se", "4g", 0.3472, 0.0988, 0], ["Se", "4g", 0.3599, 0.7705, 0]]}}, "values": {"volume_Å3_per_atom": 28.46, "density_g_per_cm3": 5.8, "formation_energy_eV_per_atom": -0.527, "band_gap_eV": 0.49, "least_direct_gap_eV": 0.49, "magnetic_order": "none"}, "notes_on_the_results": {"notes": ["Relaxed In₄Se₃: space group Pnnm, 28 atoms in the primitive cell, 28.46 Å³ per atom, 5.80 g/cm³", "Neighbours: In1 has 2 In at 2.76 and 2.79 Å and 2 Se at 2.80 Å [2 more Se at 3.62 Å]. In2 has 5 Se (1 at 2.93, 2 at 3.18 and 2 at 3.44 Å) and 1 In at 3.57 Å [2 more Se at 3.87 Å]. In3 and In4 have 3 Se at 2.64 to 2.72 Å and 1 In at 2.76 to 2.79 Å [InSe₃, with angles of 99, 100, 102 and 105°]. Se1 has 3 In (2 at 2.64 and 1 at 2.93 Å). Se2 has 5 In (2 at 2.69, 1 at 2.72 and 2 at 3.44 Å). Se3 has 5 In (1 at 2.66, 2 at 2.80 and 2 at 3.18 Å).", "Formation energy: −0.527 eV per atom, from tetragonal In (space group I4/mmm) and trigonal Se (space group P3_121).", "Magnetism: no moments survive from a start with parallel spins.", "Band gap (SCAN): 0.49 eV, direct, at Γ."]}, "run_times": {"this_calculation": ["VASP, SCAN single point (28 atoms, 8 k-points, spin-polarised, light settings): 18 min on 16 vCPUs (AMD EPYC).", "The learned potential PET-OMat, finite-difference Hessian to precondition DFT's relaxation, 2 runs (28 atoms): 12 to 14 s each on 4 vCPUs (AMD EPYC).", "VASP, SCAN relaxation, 2 runs (28 atoms): 33 min (24 k-points, 4 steps) and 44 min (12 k-points, 7 steps) on 16 vCPUs (Intel Xeon).", "VASP, SCAN single point with band energies (28 atoms, 24 k-points, bands at 74 k-points): 71 min on 16 vCPUs (AMD EPYC).", "Together these used 44 vCPU-hours."]}}